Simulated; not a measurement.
{"formula": "Ag2CuAsO4", "space_group": "P1", "property": "point defect", "of": {"defect": "Cu vacancy"}, "method": {"name": "HSE06 supercell at one k-point, with the atoms held where r²SCAN left them after a search in PBEsol, and corrected for its size", "program": "VASP 6.6.1, with our DFT code for the band gap and the permittivities, and pydefect 0.10.1 for the correction", "known_error": "This sort of defect wasn't checked systematically, but donors' levels deeper than 0.1 eV were 0.3 eV from measured ones on average, and anion vacancies' 0.5 eV."}, "notes": ["Charges from +1 to −1 were calculated, in a supercell of 64 atoms whose images lie 10.1 Å apart. There, at one mean-value k-point, away from Γ, VASP relaxed six defect structures with PBEsol, and then, with r²SCAN, the best at each charge that the defect held. A relaxation stops, often at its first step in the second functional, once it is predicted to gain under 4 meV more in the first or 8 meV in the second, and that gain is counted. One that runs out of steps may have up to 50 meV left. The size correction (after Kumagai and Oba) uses a static permittivity of 10.7 to 12.7 by axis.", "The remaining notes are on the crystal's structure and ground state.", "r²SCAN binds monovalent Cu in oxides too weakly against divalent Cu and the metal, by about 0.1 eV for each Cu atom in our test against measurement. So it makes Cu₂O unstable against CuO and Cu, though the real one is stable.", "r²SCAN puts Cu's and Ag's filled d levels too high, so such a compound's gap is typically 0.8 to 1.5 eV too narrow, and can close."], "caution": "Some of these results are doubtful; see the notes after them.", "values": {"host_band_gap_eV": 1.1, "stable_charges": [0, -1], "transition_levels": [{"charges": "0/-1", "above_valence_band_eV": 0.57, "below_conduction_band_eV": 0.53}]}, "structure": {"cell": {"a": 4.998, "b": 5.058, "c": 5.294, "alpha": 63.7, "beta": 64.95, "gamma": 85.22}, "sites": [["Ag", "1a", 0, 0, 0], ["Ag", "1a", 0.1661, 0.7502, 0.5344], ["Cu", "1a", 0.3814, 0.6061, 0.9755], ["As", "1a", 0.7407, 0.3126, 0.4837], ["O", "1a", 0.0924, 0.2628, 0.2618], ["O", "1a", 0.5272, 0.9908, 0.6308], ["O", "1a", 0.6147, 0.5976, 0.2576], ["O", "1a", 0.753, 0.3794, 0.7667]], "relaxed_in": "r²SCAN", "starting_structure": "a calculated one from the Alexandria database"}, "ground_state": {"method": "r²SCAN", "program": "our DFT code", "energy_above_hull_meV_per_atom": 71, "magnetic_order": "none"}, "notes_on_the_results": {"notes": ["VASP then ran HSE06 on two of the defect's structures and on the perfect cell, with the atoms held. Those are the states that were stable in r²SCAN or might become so, and the hybrid hasn't tested any other charge. The valence-band top is the perfect cell's highest level, moved by r²SCAN's step from its k-point to the true top, and the gap of 1.1 eV is HSE06's by our DFT code.", "As the Fermi level rises through the gap, the defect's charge goes from 0 to −1. (0/−1) lies 0.57 eV above the valence-band top and 0.53 eV below the conduction-band bottom. No positive state was found to be stable in the gap.", "Counting from the valence-band top, the study from r²SCAN's energies, in the same gap, has (0/−1) not settled.", "At a charge of −1, its 4 nearest O (at first 1.90 to 2.24 Å away) move about 0.1 Å outwards. At a charge of 0, with one unpaired electron and 71% of the atoms' spin on two Cu, its 4 nearest O (at first 1.90 to 2.24 Å away) move by up to 0.2 Å outwards.", "At a charge of 0, HSE06 leaves a force of 1.0 eV/Å, net of any in the perfect cell, on an atom, so that state might gain up to some tenths of an eV by relaxing. At a charge of 0 a carrier has a wide orbital, which in so small a cell gains up to 0.15 eV too much by exchange with itself, so it may be bound that much less."]}, "run_times": {"this_property": ["Our DFT code, r²SCAN single point (8 atoms, 100 k-points): 7 s on 4 vCPUs (Intel Xeon 6975P-C).", "Our DFT code, HSE06 single point with band energies (8 atoms, 150 k-points, bands at 2 k-points): 2.1 min on 16 vCPUs (AMD EPYC).", "Our DFT code, r²SCAN single point with band energies (8 atoms, 180 k-points, bands at 4 k-points): 24 s on 4 vCPUs (Intel Xeon 6975P-C).", "Our DFT code, r²SCAN DFPT Γ-point phonons, permittivity and Born charges with their ground state (8 atoms, 216 k-points, further k-points of its own for the field's response): 1.9 min on 16 vCPUs (AMD EPYC).", "pydefect, finite-size charge corrections, 6 runs: 2 to 3 s each on 4 vCPUs, summing to 13 s.", "Its runs, timed or not, include those on the perfect crystal, and the semilocal search for the defect's structures."]}}